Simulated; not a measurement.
{"formula": "CeNiGe", "space_group": "P6_3/mmc", "property": "electronic permittivity and Born charges", "method": {"name": "HSE06 perturbation theory, with the ions held, on the structure from r²SCAN", "program": "dft", "known_error": "In our tests of HSE06 on 15 magnetic insulators, beside four in which it gave no value or didn't finish, the electronic permittivity was typically 6% from the measured one, and no crystal's mean error was much over 10%, except in two compounds of Eu, whose values were 20 and 51% too high."}, "notes": ["The remaining notes are on the crystal's structure and ground state.", "r²SCAN leaves the 4f electron of trivalent Ce at the Fermi level, which can make an insulator a metal. A partly filled 4f shell has several states in r²SCAN, and a calculation can end in one that is up to 0.1 eV per atom above the lowest.", "In our tests on intermetallic compounds and pnictides of trivalent Ce, HSE06 closed so narrow a gap in about half, and widened it in most others. So the gap in r²SCAN can be too wide as well as too narrow, and the crystal may be a metal.", "r²SCAN can choose the wrong magnetic order, or give one to a crystal that really has none."], "caution": "Some of these results are doubtful; see the notes after them.", "structure": {"cell": {"a": 4.168, "c": 7.641}, "sites": [["Ce", "2a", 0, 0, 0], ["Ni", "2c", "1/3", "2/3", 0.25], ["Ge", "2d", "1/3", "2/3", 0.75]], "relaxed_in": "r²SCAN", "starting_structure": "a calculated one from the Materials Project"}, "values": {"electronic_permittivity": null, "refractive_index": null, "principal_refractive_indices": null, "birefringence": null, "reflectance_below_the_gap": null, "electronic_polarisability_Å3_per_formula_unit": null, "electronic_permittivity_tensor": null, "born_charges_e": null}, "ground_state": {"method": "r²SCAN", "program": "dft", "energy_above_hull_meV_per_atom": 0, "magnetic_order": "antiferromagnetic", "kind_of_order_is_decided_in_this_method": false}, "notes_on_the_results": {"notes": ["No permittivity is given. In HSE06 this magnet came out with no gap, or almost none. Its states weren't searched in that functional, so that needn't be the lowest.", "The remaining notes are on the crystal's structure and ground state.", "The magnetic order is undecided, since the lowest states are too close to rank with confidence. Only some starts reach its moments, and DFT often gives such a metal moments that the real one lacks, so this one's may not be real."]}, "run_times": {"this_property": ["HSE06 single point (12 atoms, 32 k-points, spin-polarised): 32 min on 16 vCPUs (Intel Xeon)."]}}